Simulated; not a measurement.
{"formula": "ScCu4Si2", "space_group": "R-3m", "property": "plasma frequency and Fermi velocity", "method": {"name": "r²SCAN", "program": "The DFT code and BoltzTraP2 26.3.1", "known_error": "In our tests on 28 metals, its plasma frequencies missed the measured ones by 13% in the median and were mostly too high, most of all in the magnets Fe and FeSn, at 1.7 and 2.6 times the measured."}, "notes": ["BoltzTraP2 interpolated the bands from 264 irreducible k-points. The sums over the Fermi surface are at 300 K, without spin–orbit coupling. The plasma frequency is Drude's, unscreened. All electrons are taken to have one mean free path λ, which isn't calculated. Correlations that make electrons heavier are left out."], "values": {"plasma_frequency_eV": 5.32, "rms_fermi_velocity_1e5_m_per_s": 6.27, "resistivity_times_mean_free_path_1e-16_ohm_m2": 11.2, "lowest_plasma_frequency_eV": 4.41, "highest_plasma_frequency_eV": 5.72, "resistivity_times_mean_free_path_along_best_axis_1e-16_ohm_m2": 9.63, "resistivity_times_mean_free_path_along_worst_axis_1e-16_ohm_m2": 16.9}, "structure": {"cell": {"a": 3.984, "c": 21.173}, "sites": [["Sc", "3a", 0, 0, 0], ["Cu", "6c", 0, 0, 0.1384], ["Cu", "6c", 0, 0, 0.4267], ["Si", "6c", 0, 0, 0.2525]], "relaxed_in": "r²SCAN", "starting_structure": "a calculated one from the Alexandria database"}, "ground_state": {"method": "r²SCAN", "program": "dft", "energy_above_hull_meV_per_atom": 65, "magnetic_order": "none"}, "notes_on_the_results": {"notes": ["The plasma frequency is 5.72 eV in the ab plane and 4.41 along c, with a root mean square of 5.32. On their own k-mesh, these sums have 0.38 states per eV and atom at the Fermi level.", "The resistivity times λ is 9.63 × 10⁻¹⁶ Ω m² in the ab plane and 16.9 along c, with a harmonic mean of 11.2.", "The remaining notes are on the crystal's structure and ground state.", "Another structure of this formula, one from Alexandria in space group P4_2/mnm, lies 52 meV per atom below the crystal."]}, "run_times": {"this_property": ["r²SCAN single point with band energies, 2 runs (7 atoms, 500 k-points): 16 s (bands at 98 k-points) and 20 s (bands at 264 k-points) on 4 vCPUs (Intel Xeon).", "r²SCAN single point with band energies (7 atoms, 500 k-points, bands at 320 k-points): 14 s on 16 vCPUs (Intel Xeon).", "BoltzTraP2, band interpolation and Boltzmann transport, 2 runs (7 atoms, 6 bands): 9 s (264 irreducible k-points) and 10 s (98 irreducible k-points) on 4 vCPUs (Intel Xeon).", "Together these used 7.4 vCPU-minutes."]}}